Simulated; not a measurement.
{"formula": "Cu(BF4)2", "space_group": "C2/m", "property": "relaxed structure and formation energy", "method": {"name": "r²SCAN+rVV10", "program": "dft", "known_error": "On crystals of molecules or chains in our tests, it missed measured formation enthalpies by 0.07 eV per atom and volumes by 3% on average; but in 131 F-rich crystals, r²SCAN+rVV10, mostly without a U, made every volume smaller than the measured one, by 6% on average. Its competing phases and elements may have used any of our builds. Put on one zero, their energies agreed within 0.13 meV per atom in nine of ten, but about one magnetic run in fifty ended in another state."}, "notes": ["A learned potential took the relaxation's first steps, and DFT finished it. No distortion of lower symmetry was looked for, except any that an order of spins or orbitals brings, so the crystal may be unstable against one.", "The hull is built from a list of measured and predicted phases of these elements, in the same method. Most of those were relaxed by a learned potential and then loosely by DFT, which in a few left the potential's cell as it was.", "In our tests the cohesive energies of 22 transition metals missed by 0.4 eV per atom on average, and a compound carries its elements' errors in proportion.", "A label such as F1 counts that element's sites, in the structure's order.", "The formation energy is relative to fcc Cu, α-rhombohedral B and F₂ molecules.", "Our list of phases has no other structure of this formula, so none was compared.", "Its gap is called direct or indirect in the zone of the magnetic cell, which is twice as large as the crystal's primitive cell and folds its bands.", "Without a U, the gap in r²SCAN+rVV10 of a compound with moments on an open d shell can be several times too narrow.", "r²SCAN+rVV10 can choose the wrong magnetic order, or give one to a crystal that really has none."], "structure": {"cell": {"a": 9.412, "b": 5.892, "c": 4.588, "beta": 103.91}, "sites": [["Cu", "2a", 0, 0, 0], ["B", "4i", 0.1964, 0, 0.6625], ["F", "4i", 0.1615, 0, 0.3334], ["F", "4i", 0.3426, 0, 0.7597], ["F", "8j", 0.1263, 0.1887, 0.7554]], "relaxed_in": "r²SCAN+rVV10", "before_relaxation": {"source": "a calculated one from the Alexandria database", "space_group": "C2/m", "cell": {"a": 9.779, "b": 6.21, "c": 4.667, "beta": 103.58}, "sites": [["Cu", "2a", 0, 0, 0], ["B", "4i", 0.1921, 0, 0.6602], ["F", "4i", 0.1586, 0, 0.3331], ["F", "4i", 0.3341, 0, 0.7538], ["F", "8j", 0.1243, 0.1813, 0.7545]]}}, "values": {"formation_energy_eV_per_atom": -2.682, "energy_above_hull_meV_per_atom": 38, "cohesive_energy_eV_per_atom": 4.85, "band_gap_eV": 1.34, "gap_is_direct": true, "least_direct_gap_eV": 1.34, "density_g_per_cm3": 3.19, "volume_Å3_per_atom": 11.23, "magnetic_order": "antiferromagnetic", "kind_of_order_is_decided_in_this_method": true, "net_moment_μB_per_formula_unit": 0.0, "dimensions_of_bonding": 1, "is_polar": false, "nearest_neighbours_Å": {"B–F": 1.34, "Cu–F": 1.88}, "neighbours": {"Cu": "6 F (2 at 1.88 and 4 at 2.13 Å, the nearest two 180° apart)", "B": "4 F (1 at 1.34, 2 at 1.41 and 1 at 1.47 Å)", "F1": "1 B at 1.47 Å and 1 Cu at 1.88 Å (B–F–Cu 141°)", "F2": "1 B at 1.34 Å", "F3": "1 B at 1.41 Å and 1 Cu at 2.13 Å (B–F–Cu 96°)"}, "lowest_mixture_of_other_formulas": [{"formula": "Cu(BF4)F", "space_group": "C2/c", "share_of_atoms": 0.636, "formation_energy_eV_per_atom": -2.551, "structure_is_from": "Alexandria"}, {"formula": "BF3", "space_group": "P2_1/c", "share_of_atoms": 0.364, "formation_energy_eV_per_atom": -3.015, "structure_is_from": "the Materials Project"}], "energy_above_that_mixture_meV_per_atom": 38}, "notes_on_the_results": {"notes": ["The lowest orders that were compared lie within 1 meV per magnetic atom of each other, so in this method the crystal would order only below about 10 K, if at all, unless other pairs of spins couple more strongly.", "Through its 6 F, Cu shares edges with 2 B, and corners with 2 B. Through its 4 F, B shares an edge with 1 Cu, and a corner with 1 Cu.", "The strongest bonds, judged by their lengths, form chains, and the shortest contact between those is F–F at 2.81 Å."]}, "run_times": {"relaxation_and_ground_state": ["The learned potential PET-MAD, first guess at the structure, which DFT may not use (11 atoms): 14 s on 4 vCPUs (AMD EPYC).", "r²SCAN+rVV10 single point, 6 runs (11 atoms): from 9 s (72 k-points, light settings) to 14 s (64 k-points, spin-polarised) on 4 vCPUs (Intel Xeon), summing to 73 s.", "r²SCAN+rVV10 single point, 5 runs (22 atoms, spin-polarised, light settings): from 7 s (45 k-points) to 8 s (36 k-points) on 16 vCPUs (Intel Xeon), summing to 38 s.", "r²SCAN+rVV10 relaxation, 3 runs (spin-polarised): from 19 s (11 atoms, 324 k-points, 2 steps) to 28 s (22 atoms, 162 k-points, 2 steps) on 16 vCPUs (Intel Xeon), summing to 69 s.", "r²SCAN+rVV10 single point with band energies, 2 runs (22 atoms, 162 k-points, spin-polarised): 32 s (bands at 15 k-points) and 43 s (bands at 87 k-points) on 16 vCPUs (Intel Xeon).", "Together these used 54 vCPU-minutes."]}}